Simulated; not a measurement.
{"formula": "Y6ZnIn5", "space_group": "Cmmm", "property": "orbital make-up of the electronic states", "method": {"name": "r²SCAN, with Löwdin's projections of the states", "program": "our DFT code", "known_error": "In our tests on 61 crystals, our DFT code and VASP agreed within 0.05 eV on a centre and 1 point on a share nine times in ten, but another choice of orbitals often changes a share by 10 to 60% of itself, and typically moves a centre by 0.1 eV, or by 0.3 for an early metal's d and 0.7 for a metal's p."}, "notes": ["Our DFT code projects the states on free atoms' orbitals, made orthogonal by Löwdin's method, and our own script averages over energy, so counts and shares are approximate.", "A shell's centre is the mean energy of the middle 80% of its filled states, over all its element's atoms, and its marks are the means around their 10% and 90% points. Its count includes its share of the bonds, so a formally empty shell has one too.", "In our tests against measurement (in arXiv:1505.05245 and arXiv:2007.11150), r²SCAN put the d states of Zn and Cd 1.6 to 3.2 eV too high.", "Energies are from the Fermi level, and states are counted down to −17 eV. A shell may have gaps between its marks, so its centre is a mean and needn't be a level. Weight in a distant band can pull a mark far out, and the centre too.", "Densities of states are of both spins, and are converged to about 5%, except beside narrow peaks and in dips. Those at the Fermi level are averaged over about 0.1 eV, so beside a steep edge they take in its tail.", "The rest of the states lies in shells that aren't named, such as most elements' outer s, or in no orbital, as between the atoms. Most metals' empty p shells aren't projected on, so their neighbours' counts and shares take in part of that weight.", "The d shell of Y is wide enough to take in part of the neighbours' states, so its weight in the filled states and at the Fermi level can be too high.", "These states are calculated without spin–orbit coupling, which would split In 5p."], "values": {"filled_shells": {"Y 4d": {"electrons_per_atom": 2.2, "centre_eV": -1.95, "lower_mark_eV": -5.5, "upper_mark_eV": -0.3}, "Zn 3d": {"electrons_per_atom": 10.0, "centre_eV": -7.3, "lower_mark_eV": -7.3, "upper_mark_eV": -7.3}, "In 5s": {"electrons_per_atom": 1.2, "centre_eV": -5.93, "lower_mark_eV": -7.4, "upper_mark_eV": -3.4}, "In 5p": {"electrons_per_atom": 2.3, "centre_eV": -2.19, "lower_mark_eV": -5.2, "upper_mark_eV": -0.7}}, "states_at_the_fermi_level_per_eV_per_atom": 0.47, "mean_states_per_eV_per_atom_in_ranges_from_the_fermi_level": {"−1.5 to 0 eV": 0.57, "−0.3 to 0 eV": 0.56, "0 to 0.3 eV": 0.45, "0 to 1.5 eV": 0.95}, "shares_at_the_fermi_level_percent": {"Y 4d": 76, "In 5p": 14, "In 5s": 3, "the rest": 7}, "states_at_the_fermi_level_per_eV_per_atom_of_its_element": {"Y 4d": 0.72, "Zn 3d": 0.007, "In 5s": 0.035, "In 5p": 0.15}}, "structure": {"cell": {"a": 5.265, "b": 15.799, "c": 7.448}, "sites": [["Y", "4k", 0, 0, 0.2436], ["Y", "8n", 0, 0.3365, 0.246], ["Zn", "2b", 0.5, 0, 0], ["In", "2c", 0.5, 0, 0.5], ["In", "4i", 0, 0.1659, 0], ["In", "4j", 0, 0.1682, 0.5]], "relaxed_in": "r²SCAN", "starting_structure": "a guess, made by putting other elements into a known structure and scaling its cell"}, "ground_state": {"method": "r²SCAN", "program": "our DFT code", "energy_above_hull_meV_per_atom": 28, "magnetic_order": "none"}, "notes_on_the_results": {"notes": ["Within 1.5 eV of the Fermi level the density of states, per eV and atom and averaged over about 0.1 eV, is highest (1.59) at +0.95 eV. Within 1.5 eV of the Fermi level it is lowest (0.41) at +0.35 eV."]}, "run_times": {"this_property": ["Our DFT code, r²SCAN single point with density of states (12 atoms, 245 k-points, 1,521-point k-mesh for the density of states): 70 s on 16 vCPUs (Intel Xeon)."]}}